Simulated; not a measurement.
{"material": "amorphous Al₀.₆Ti₀.₄O₁.₇ on 4H-SiC", "family": "amorphous insulators on GaN and silicon carbide", "design": {"channel": "4H-SiC", "host": "Al", "guest": "Ti", "share": 0.4, "nitrogen": 0}, "what": "one cell of amorphous Al₀.₆Ti₀.₄O₁.₇", "formula": "Al26Ti17O73", "method": "Quenched from the melt with the learned potential PET-MAD, which also gave the vibrations, and relaxed with its cell in r²SCAN (our DFT code). The gap with vibrations is from one snapshot, so its difference from the gap at rest is noisy. A gap is at Γ. It passes over one filled level for every 20 anions, and up to as many empty ones that are spread over fewer than ten atoms. The optical permittivity is from r²SCAN in VASP.", "check_against_measurements": {"summary": "Barriers for holes were compared with 18 photoemission values from three groups, mostly of simple oxides on GaN. A change of insulator within one group's values was 0.63 eV off, against 1.03 eV for predicting no change, but among the metal oxides alone it was hardly better than predicting no change. Barriers for electrons failed the same check (1.6 eV off, no better than no change), and oxynitrides, the interface's own dipole and the other properties are unchecked.", "properties": {"barrier for holes": {"bar": "missed, with an error in a change of 0.63 eV, where 0.5 was allowed and predicting no change gives 1.03", "least_change_taken_as_resolved": "0.65 eV"}}, "failed": {"barrier for electrons": "an error in a change of 1.63 eV, against a bar of 0.50 and 1.60 for predicting no change"}}, "known_limit": "Against 12 measured cases on GaN and SiC, ten of this method's conduction edges were within about 0.8 eV, as often high as low. MgO's was about 3 eV too low, and that of an oxide of Al and Ti 1.5 eV too high. So a change in the barrier for electrons between insulators was no better than predicting none.", "caveats": ["By our own rule, a cell is partly crystallised if its cations' strongest Bragg peak is over half a perfect crystal's. Glassy ones have 0.15 to 0.4 of it, and some lie between.", "The hybrid's gaps of these glasses can miss those of real films by about 2 eV either way. Silica's is 9.9 eV against a measured 8.9 (Afanas'ev and Stesmans, 2000), and MgO's barriers on GaN are 2.3 eV for holes and 0.1 for electrons, against a measured 1.2 and 2.8 (Supardan and colleagues, 2019)."], "quench_ps": 13.8, "partly_crystallised": false, "density_g_cm3": 3.142, "optical_permittivity_zz": 3.44, "gap_ev": {"r2scan": 3.526, "hse06": 4.796, "dielectric_dependent_pbe0": 5.985, "dielectric_dependent_pbe0_with_vibrations": 5.663}, "cations": {"Al": {"anions_around": 4.538, "median_bond_angstrom": 1.796}, "Ti": {"anions_around": 5.294, "median_bond_angstrom": 1.921}}, "largest_force_left_ev_angstrom": 0.032, "structure_from_learned_potential": {"lattice_angstrom": [[11.243, 0.0, 0.0], [0.0, 11.243, 0.0], [0.0, 0.0, 11.243]], "sites_fractional": [["O", 0.5299, 0.5895, 0.5142], ["O", 0.8996, 0.2922, 0.6001], ["O", 0.1677, 0.2805, 0.9002], ["O", 0.3493, 0.5523, 0.913], ["Al", 0.0374, 0.5983, 0.1132], ["O", 0.8334, 0.0635, 0.2294], ["O", 0.7883, 0.8405, 0.274], ["Al", 0.3015, 0.9886, 0.817], ["Ti", 0.5839, 0.0316, 0.522], ["Al", 0.366, 0.0905, 0.6078], ["O", 0.2984, 0.5703, 0.2257], ["Al", 0.7143, 0.918, 0.9069], ["Al", 0.0085, 0.5703, 0.8775], ["O", 0.3943, 0.7522, 0.6434], ["Al", 0.7813, 0.9084, 0.6385], ["O", 0.8094, 0.9294, 0.4754], ["Al", 0.7849, 0.6783, 0.7328], ["Ti", 0.1445, 0.3362, 0.0415], ["Al", 0.3888, 0.46, 0.7953], ["Al", 0.4999, 0.8494, 0.717], ["O", 0.8697, 0.3587, 0.3561], ["O", 0.3671, 0.3204, 0.7202], ["O", 0.7151, 0.3742, 0.2114], ["O", 0.7398, 0.569, 0.1273], ["Al", 0.2873, 0.7488, 0.1985], ["Ti", 0.8206, 0.4977, 0.2799], ["O", 0.3181, 0.5585, 0.6942], ["O", 0.7307, 0.5986, 0.8774], ["O", 0.1096, 0.4292, 0.3708], ["O", 0.0199, 0.299, 0.1568], ["O", 0.6084, 0.894, 0.6066], ["Al", 0.6992, 0.4507, 0.8044], ["O", 0.4141, 0.1799, 0.0986], ["Ti", 0.3793, 0.6204, 0.5483], ["Ti", 0.0496, 0.8067, 0.7715], ["O", 0.2366, 0.6314, 0.4501], ["Ti", 0.6783, 0.2878, 0.3502], ["Ti", 0.4174, 0.3108, 0.1806], ["O", 0.9481, 0.1151, 0.0161], ["O", 0.5922, 0.9784, 0.3579], ["O", 0.6965, 0.2931, 0.7377], ["O", 0.742, 0.0718, 0.6378], ["O", 0.2923, 0.3918, 0.0819], ["O", 0.0512, 0.9036, 0.9261], ["O", 0.0829, 0.176, 0.3365], ["Al", 0.3089, 0.0391, 0.1192], ["Ti", 0.9475, 0.0345, 0.8709], ["O", 0.9339, 0.6863, 0.7847], ["O", 0.5311, 0.2747, 0.2998], ["O", 0.9505, 0.4477, 0.8008], ["O", 0.2489, 0.8921, 0.1155], ["O", 0.2838, 0.1942, 0.5106], ["Ti", 0.0817, 0.6612, 0.5102], ["Al", 0.7507, 0.0011, 0.3461], ["O", 0.6461, 0.1481, 0.0557], ["O", 0.7317, 0.5379, 0.6693], ["Ti", 0.0225, 0.118, 0.1592], ["O", 0.5013, 0.4505, 0.1063], ["O", 0.7783, 0.0588, 0.8699], ["O", 0.7149, 0.1476, 0.4316], ["O", 0.934, 0.6505, 0.0078], ["Al", 0.8566, 0.924, 0.1586], ["Al", 0.5008, 0.0833, 0.9982], ["O", 0.8109, 0.8633, 0.0199], ["Al", 0.6557, 0.4405, 0.0841], ["O", 0.4232, 0.0012, 0.4879], ["O", 0.1359, 0.3308, 0.6564], ["O", 0.3393, 0.4421, 0.4961], ["O", 0.5381, 0.1886, 0.8705], ["O", 0.5143, 0.1716, 0.6101], ["O", 0.9587, 0.5487, 0.2345], ["O", 0.1318, 0.7163, 0.1391], ["O", 0.2973, 0.3135, 0.2963], ["O", 0.0119, 0.9396, 0.1644], ["Al", 0.1061, 0.8597, 0.07], ["Al", 0.2783, 0.3322, 0.5883], ["Al", 0.5261, 0.2723, 0.7356], ["Ti", 0.7668, 0.681, 0.0121], ["O", 0.4672, 0.9586, 0.1358], ["O", 0.7586, 0.5949, 0.403], ["Al", 0.9935, 0.4061, 0.6586], ["Ti", 0.301, 0.6974, 0.803], ["O", 0.3192, 0.0616, 0.2839], ["Al", 0.6726, 0.5282, 0.5242], ["O", 0.0847, 0.4887, 0.0105], ["Al", 0.1426, 0.2138, 0.7638], ["O", 0.1404, 0.6607, 0.8467], ["O", 0.5405, 0.4328, 0.7875], ["O", 0.3683, 0.8097, 0.3156], ["Al", 0.4316, 0.9507, 0.3244], ["Ti", 0.6964, 0.2023, 0.9233], ["O", 0.423, 0.984, 0.7199], ["Al", 0.3668, 0.5413, 0.0727], ["O", 0.8011, 0.7484, 0.589], ["O", 0.2443, 0.1029, 0.7221], ["O", 0.3869, 0.7027, 0.0799], ["O", 0.7137, 0.8198, 0.7843], ["O", 0.1717, 0.1303, 0.1069], ["O", 0.618, 0.7515, 0.0407], ["O", 0.2277, 0.8517, 0.7977], ["Ti", 0.2558, 0.477, 0.3552], ["O", 0.5685, 0.9546, 0.9308], ["O", 0.6724, 0.3702, 0.4926], ["O", 0.3484, 0.0309, 0.9564], ["Al", 0.0159, 0.318, 0.315], ["Ti", 0.7602, 0.227, 0.5958], ["Al", 0.2408, 0.1737, 0.3589], ["O", 0.7103, 0.3734, 0.9527], ["O", 0.0151, 0.5354, 0.5737], ["O", 0.0074, 0.142, 0.7791], ["Ti", 0.4831, 0.8287, 0.0249], ["O", 0.9251, 0.9167, 0.7327], ["O", 0.9797, 0.7344, 0.4044], ["O", 0.4431, 0.7789, 0.8563], ["O", 0.1023, 0.7725, 0.6203], ["Ti", 0.8279, 0.7661, 0.4222]]}, "structure_after_r2scan": {"lattice_angstrom": [[11.344, -0.017, -0.124], [-0.017, 11.092, -0.084], [-0.124, -0.084, 11.27]], "sites_fractional": [["O", 0.5289, 0.5914, 0.5142], ["O", 0.8976, 0.2905, 0.5996], ["O", 0.1736, 0.281, 0.8951], ["O", 0.3481, 0.5508, 0.9126], ["Al", 0.0369, 0.5946, 0.116], ["O", 0.8217, 0.0638, 0.2309], ["O", 0.7901, 0.8374, 0.2755], ["Al", 0.3033, 0.9894, 0.8154], ["Ti", 0.5822, 0.0279, 0.5223], ["Al", 0.366, 0.0895, 0.6064], ["O", 0.2957, 0.5668, 0.2224], ["Al", 0.7149, 0.922, 0.9102], ["Al", 0.0105, 0.5697, 0.8793], ["O", 0.3906, 0.7538, 0.6438], ["Al", 0.7794, 0.9089, 0.6405], ["O", 0.8045, 0.9297, 0.4779], ["Al", 0.7854, 0.681, 0.7355], ["Ti", 0.1483, 0.3325, 0.0382], ["Al", 0.3864, 0.4598, 0.7939], ["Al", 0.4987, 0.8487, 0.717], ["O", 0.8718, 0.3547, 0.3541], ["O", 0.366, 0.3191, 0.717], ["O", 0.7142, 0.3734, 0.212], ["O", 0.743, 0.5695, 0.1304], ["Al", 0.2851, 0.7496, 0.1962], ["Ti", 0.8225, 0.496, 0.2805], ["O", 0.3155, 0.5592, 0.6935], ["O", 0.7327, 0.6027, 0.8774], ["O", 0.1124, 0.425, 0.3753], ["O", 0.0241, 0.3, 0.1551], ["O", 0.605, 0.89, 0.6074], ["Al", 0.6932, 0.4563, 0.804], ["O", 0.4213, 0.1762, 0.1007], ["Ti", 0.379, 0.6207, 0.5478], ["Ti", 0.0498, 0.806, 0.7728], ["O", 0.235, 0.6314, 0.4504], ["Ti", 0.6799, 0.2861, 0.3502], ["Ti", 0.4186, 0.3116, 0.1823], ["O", 0.9546, 0.119, 0.0149], ["O", 0.5895, 0.9718, 0.36], ["O", 0.6944, 0.2972, 0.7376], ["O", 0.737, 0.0721, 0.6402], ["O", 0.296, 0.3876, 0.0778], ["O", 0.0482, 0.9028, 0.927], ["O", 0.0868, 0.1741, 0.3302], ["Al", 0.3156, 0.0369, 0.1184], ["Ti", 0.9481, 0.0363, 0.8694], ["O", 0.9346, 0.686, 0.787], ["O", 0.5315, 0.2781, 0.3019], ["O", 0.9576, 0.4445, 0.8001], ["O", 0.2445, 0.8938, 0.1131], ["O", 0.283, 0.1923, 0.5083], ["Ti", 0.0812, 0.6603, 0.5096], ["Al", 0.746, 0.9978, 0.3469], ["O", 0.6455, 0.1597, 0.0513], ["O", 0.7283, 0.5404, 0.6702], ["Ti", 0.0348, 0.1199, 0.1554], ["O", 0.5016, 0.4514, 0.1085], ["O", 0.7798, 0.0625, 0.8731], ["O", 0.7115, 0.1456, 0.4333], ["O", 0.9347, 0.6488, 0.01], ["Al", 0.856, 0.9258, 0.1634], ["Al", 0.5016, 0.0939, 0.9871], ["O", 0.8098, 0.8639, 0.0234], ["Al", 0.6542, 0.4421, 0.0867], ["O", 0.4227, 0.9975, 0.488], ["O", 0.1354, 0.3294, 0.6517], ["O", 0.3398, 0.4411, 0.4955], ["O", 0.5385, 0.1922, 0.8646], ["O", 0.5132, 0.1718, 0.6076], ["O", 0.9613, 0.5433, 0.2361], ["O", 0.1292, 0.7165, 0.1425], ["O", 0.2978, 0.3132, 0.2932], ["O", 0.0106, 0.9422, 0.1656], ["Al", 0.102, 0.8586, 0.0709], ["Al", 0.2762, 0.3325, 0.5856], ["Al", 0.5255, 0.2755, 0.7311], ["Ti", 0.7687, 0.6825, 0.0161], ["O", 0.4631, 0.9451, 0.1461], ["O", 0.758, 0.5931, 0.4041], ["Al", 0.9944, 0.4056, 0.6571], ["Ti", 0.3001, 0.6975, 0.8051], ["O", 0.3224, 0.0609, 0.2826], ["Al", 0.6714, 0.5308, 0.5234], ["O", 0.0877, 0.4876, 0.0118], ["Al", 0.1432, 0.2128, 0.759], ["O", 0.1407, 0.6608, 0.8478], ["O", 0.5371, 0.4374, 0.7846], ["O", 0.3613, 0.805, 0.32], ["Al", 0.4303, 0.9449, 0.3235], ["Ti", 0.6982, 0.2093, 0.9204], ["O", 0.4242, 0.9858, 0.7219], ["Al", 0.3661, 0.5399, 0.072], ["O", 0.8007, 0.7483, 0.5912], ["O", 0.2441, 0.1007, 0.7186], ["O", 0.3844, 0.7031, 0.0799], ["O", 0.7148, 0.8244, 0.7854], ["O", 0.1805, 0.1356, 0.102], ["O", 0.6183, 0.7463, 0.0418], ["O", 0.2273, 0.8526, 0.8005], ["Ti", 0.2549, 0.4787, 0.3549], ["O", 0.5717, 0.9572, 0.9408], ["O", 0.6742, 0.371, 0.4924], ["O", 0.3539, 0.0294, 0.956], ["Al", 0.0164, 0.3176, 0.3126], ["Ti", 0.7577, 0.2285, 0.5965], ["Al", 0.2437, 0.1732, 0.3558], ["O", 0.7076, 0.3807, 0.9524], ["O", 0.0128, 0.5347, 0.5716], ["O", 0.0092, 0.1426, 0.7784], ["Ti", 0.4855, 0.8274, 0.0274], ["O", 0.9244, 0.9173, 0.733], ["O", 0.9776, 0.7347, 0.4061], ["O", 0.4447, 0.7791, 0.8559], ["O", 0.102, 0.7722, 0.6218], ["Ti", 0.827, 0.7643, 0.4248]]}, "run_times": ["r²SCAN and HSE06 on the channel's crystal in our DFT code (8 atoms): 8 s on 16 vCPUs (Intel Xeon).", "melt, quench and vibrations of the glass with PET-MAD, 6 runs (116 atoms): 2,642 to 3,675 s each on 4 vCPUs (AMD EPYC).", "r²SCAN relaxation of the glass in our DFT code, 6 runs (116 atoms): 158 to 396 s each on 16 vCPUs (AMD EPYC, Intel Xeon).", "levels of the glass in our DFT code, once with HSE06 and twice with dielectric-dependent PBE0, 6 runs (116 atoms): 231 to 496 s each on 16 vCPUs (AMD EPYC, Intel Xeon).", "melt and quench of the insulator on the channel with PET-MAD, 10 runs (288 atoms): 1,000 to 1,535 s each on 16 vCPUs (AMD EPYC, Intel Xeon).", "r²SCAN relaxation of the stack in our DFT code, 10 runs (384 atoms): 175 to 485 s each on 16 vCPUs (AMD EPYC, Intel Xeon)."]}